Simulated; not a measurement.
{"material": "amorphous Al₀.₈Hf₀.₂O₁.₆ on Si", "family": "amorphous insulators on silicon, germanium and other cubic channels", "design": {"channel": "Si", "host": "Al", "guest": "Hf", "share": 0.2, "nitrogen": 0}, "what": "one cell of amorphous Al₀.₈Hf₀.₂O₁.₆", "formula": "Al36Hf9O72", "method": "Quenched from the melt with the learned potential PET-MAD, which also gave the vibrations, and relaxed with its cell in r²SCAN (our DFT code). The gap with vibrations is from one snapshot, so its difference from the gap at rest is noisy. A gap is at Γ. It passes over one filled level for every 20 anions, and up to as many empty ones that are spread over fewer than ten atoms. Our DFT code is version 0.2.0, and VASP is version 6.6.1, in our patched build r10. PET-MAD gives forces in two ways, as the gradient of its energy and by a quicker direct prediction, which needn't agree with it. This cell was quenched with the gradient, and the glasses in the method's own check against measurements with the direct forces. The optical permittivity is from r²SCAN in VASP.", "check_against_measurements": {"summary": "This method failed its check, against internal photoemission from one group on 12 channels and photoemission from seven groups on silicon. Between channels, a change in the insulator's conduction edge over the channel's valence edge was 0.68 eV off (root mean square), where 0.5 was allowed and predicting no change gives 0.70. A change of insulator was 0.69 eV off for electrons, against 0.64, and 0.87 for holes, against 0.92. Without silica, both were about twice as far off as predicting no change. Against internal photoemission, the conduction edges of insulators other than silica lay 0.5 eV too low on silicon, on average, and 0.5 eV too high on germanium. Barriers for holes were 0.7 eV too high on average, and Al₂O₃'s and HfO₂'s on silicon 0.9 to 2.3 eV too high. Nine of the alloy channels weren't compared, SiGe among them. The channel's gap, which the barrier for electrons subtracts, is unchecked, as are the density, the permittivity and the bonds.", "properties": {}}, "caveats": ["By our own rule, a cell is partly crystallised if its cations' strongest Bragg peak is over half a perfect crystal's. Glassy ones have 0.15 to 0.4 of it, and some lie between.", "The hybrid's gaps of these glasses can miss those of real films by about 2 eV either way. Silica's is 9.9 eV against a measured 8.9 (Afanas'ev and Stesmans, 2000)."], "quench_ps": 14.1, "partly_crystallised": false, "density_g_cm3": 4.701, "optical_permittivity_zz": 3.098, "gap_ev": {"r2scan": 4.688, "hse06": 5.767, "dielectric_dependent_pbe0": 7.237, "dielectric_dependent_pbe0_with_vibrations": 6.97}, "cations": {"Al": {"anions_around": 4.556, "median_bond_angstrom": 1.814}, "Hf": {"anions_around": 6.222, "median_bond_angstrom": 2.079}}, "largest_force_left_ev_angstrom": 0.052, "structure_from_learned_potential": {"lattice_angstrom": [[11.007, 0.0, 0.0], [0.0, 11.007, 0.0], [0.0, 0.0, 11.007]], "sites_fractional": [["O", 0.7373, 0.2651, 0.1047], ["Al", 0.1372, 0.1356, 0.4836], ["O", 0.6422, 0.8276, 0.433], ["O", 0.0067, 0.2909, 0.1536], ["Al", 0.7395, 0.9686, 0.6882], ["O", 0.9209, 0.4301, 0.4507], ["Hf", 0.8371, 0.7378, 0.044], ["Hf", 0.9856, 0.52, 0.8153], ["Al", 0.7292, 0.157, 0.2293], ["O", 0.5601, 0.1839, 0.2171], ["O", 0.1659, 0.5278, 0.5098], ["Al", 0.0028, 0.4883, 0.1423], ["O", 0.3309, 0.5338, 0.2928], ["Al", 0.8898, 0.2225, 0.0657], ["O", 0.1054, 0.2227, 0.3467], ["O", 0.0352, 0.7229, 0.8111], ["Al", 0.3913, 0.2462, 0.6157], ["Al", 0.1621, 0.2181, 0.1852], ["O", 0.7829, 0.808, 0.6988], ["Hf", 0.4292, 0.9785, 0.8147], ["O", 0.2948, 0.0452, 0.9304], ["O", 0.7293, 0.8256, 0.1664], ["O", 0.179, 0.2605, 0.8762], ["O", 0.5004, 0.8709, 0.2395], ["O", 0.5474, 0.7151, 0.6221], ["Al", 0.0051, 0.5532, 0.5072], ["O", 0.4277, 0.704, 0.1063], ["O", 0.3145, 0.125, 0.189], ["Al", 0.9643, 0.3293, 0.3167], ["O", 0.0907, 0.9836, 0.8247], ["O", 0.3617, 0.9154, 0.6555], ["Al", 0.1414, 0.3021, 0.7234], ["O", 0.443, 0.1511, 0.7441], ["O", 0.9638, 0.8743, 0.0091], ["O", 0.3652, 0.8069, 0.4571], ["O", 0.527, 0.2664, 0.5233], ["O", 0.6711, 0.5293, 0.562], ["Al", 0.7407, 0.5265, 0.2548], ["Al", 0.3899, 0.7585, 0.6117], ["O", 0.0172, 0.8658, 0.6127], ["O", 0.8216, 0.4146, 0.8474], ["Hf", 0.5551, 0.8311, 0.0619], ["Al", 0.7648, 0.4141, 0.4909], ["Al", 0.9872, 0.9919, 0.1218], ["O", 0.7656, 0.6506, 0.3602], ["Al", 0.3459, 0.4533, 0.1471], ["Al", 0.8286, 0.0638, 0.4309], ["Hf", 0.3994, 0.7222, 0.294], ["O", 0.6009, 0.9274, 0.7604], ["O", 0.0366, 0.6843, 0.4165], ["O", 0.2121, 0.7165, 0.2644], ["O", 0.3667, 0.3037, 0.3489], ["Al", 0.7613, 0.8078, 0.3238], ["O", 0.4655, 0.2245, 0.9878], ["O", 0.4517, 0.0396, 0.4045], ["Al", 0.1084, 0.7606, 0.152], ["Al", 0.3343, 0.9806, 0.5022], ["O", 0.9917, 0.3611, 0.711], ["O", 0.7011, 0.0287, 0.3211], ["O", 0.4296, 0.7937, 0.892], ["O", 0.5047, 0.9917, 0.0082], ["Al", 0.2711, 0.5092, 0.6363], ["Al", 0.3314, 0.6919, 0.9746], ["O", 0.3047, 0.5324, 0.0022], ["Al", 0.5714, 0.95, 0.3611], ["Al", 0.423, 0.1654, 0.3041], ["O", 0.1904, 0.7758, 0.0073], ["O", 0.839, 0.2099, 0.3459], ["O", 0.1711, 0.4765, 0.7905], ["O", 0.1001, 0.1584, 0.6538], ["Hf", 0.8526, 0.2493, 0.7677], ["O", 0.9805, 0.0607, 0.4975], ["Hf", 0.0433, 0.8672, 0.4228], ["O", 0.4917, 0.3824, 0.7328], ["Al", 0.5393, 0.5218, 0.6657], ["Al", 0.0829, 0.8414, 0.9003], ["O", 0.6808, 0.7765, 0.9367], ["O", 0.531, 0.6206, 0.3631], ["O", 0.0498, 0.8907, 0.2281], ["O", 0.8678, 0.0548, 0.7292], ["O", 0.4994, 0.4199, 0.1734], ["Al", 0.1775, 0.5756, 0.3512], ["O", 0.6673, 0.2009, 0.7714], ["Al", 0.5732, 0.299, 0.0926], ["Al", 0.6348, 0.6702, 0.4786], ["O", 0.2391, 0.3407, 0.1012], ["Al", 0.5316, 0.2711, 0.8409], ["O", 0.9368, 0.6006, 0.6425], ["Al", 0.1434, 0.109, 0.9188], ["O", 0.4208, 0.5057, 0.5475], ["O", 0.603, 0.3776, 0.9495], ["O", 0.8589, 0.0794, 0.1401], ["O", 0.8691, 0.8999, 0.3919], ["Al", 0.1966, 0.4114, 0.9505], ["O", 0.1867, 0.9776, 0.4387], ["O", 0.2674, 0.3448, 0.6368], ["Al", 0.3898, 0.1001, 0.0493], ["O", 0.3093, 0.6538, 0.6932], ["O", 0.7078, 0.0569, 0.555], ["O", 0.7742, 0.2931, 0.5912], ["O", 0.985, 0.658, 0.1321], ["Hf", 0.6995, 0.5213, 0.9304], ["O", 0.6057, 0.5989, 0.7985], ["O", 0.1043, 0.0924, 0.0765], ["Al", 0.6334, 0.761, 0.7718], ["O", 0.87, 0.4457, 0.2192], ["O", 0.7164, 0.5888, 0.105], ["Al", 0.0147, 0.0215, 0.6721], ["O", 0.8559, 0.6255, 0.905], ["O", 0.2982, 0.138, 0.5356], ["O", 0.0917, 0.4708, 0.2731], ["Al", 0.9352, 0.7534, 0.6895], ["O", 0.9369, 0.196, 0.9182], ["Hf", 0.4829, 0.4298, 0.3883], ["Al", 0.646, 0.2012, 0.6063], ["O", 0.6717, 0.4166, 0.3554], ["O", 0.0482, 0.4716, 0.9876]]}, "structure_after_r2scan": {"lattice_angstrom": [[11.089, 0.059, 0.068], [0.059, 11.024, 0.027], [0.068, 0.027, 10.778]], "sites_fractional": [["O", 0.7391, 0.2631, 0.0999], ["Al", 0.1356, 0.1332, 0.4839], ["O", 0.6433, 0.8276, 0.4368], ["O", 0.0071, 0.2905, 0.1531], ["Al", 0.7395, 0.9667, 0.6887], ["O", 0.9192, 0.4292, 0.451], ["Hf", 0.8392, 0.7437, 0.0378], ["Hf", 0.9839, 0.5176, 0.816], ["Al", 0.7308, 0.1556, 0.2274], ["O", 0.562, 0.184, 0.2205], ["O", 0.1657, 0.5339, 0.5145], ["Al", 0.0035, 0.4944, 0.1435], ["O", 0.3318, 0.5337, 0.2933], ["Al", 0.894, 0.2228, 0.0623], ["O", 0.1036, 0.224, 0.3487], ["O", 0.0319, 0.7197, 0.8114], ["Al", 0.3881, 0.2434, 0.608], ["Al", 0.1616, 0.2191, 0.186], ["O", 0.7777, 0.8065, 0.6972], ["Hf", 0.4287, 0.9841, 0.8126], ["O", 0.2908, 0.051, 0.925], ["O", 0.7331, 0.8249, 0.1679], ["O", 0.1806, 0.2634, 0.8736], ["O", 0.5018, 0.8678, 0.2414], ["O", 0.5429, 0.7144, 0.6262], ["Al", 0.0039, 0.5521, 0.5051], ["O", 0.4265, 0.7053, 0.0995], ["O", 0.3143, 0.1256, 0.1936], ["Al", 0.9609, 0.327, 0.3164], ["O", 0.0926, 0.9827, 0.8199], ["O", 0.3563, 0.9126, 0.6592], ["Al", 0.14, 0.304, 0.7188], ["O", 0.4486, 0.1537, 0.7374], ["O", 0.9684, 0.8754, 0.0055], ["O", 0.361, 0.8019, 0.4604], ["O", 0.5284, 0.2701, 0.5235], ["O", 0.6667, 0.529, 0.5664], ["Al", 0.7414, 0.5295, 0.256], ["Al", 0.3863, 0.7552, 0.6187], ["O", 0.0121, 0.8628, 0.6144], ["O", 0.8288, 0.4046, 0.8638], ["Hf", 0.5552, 0.8308, 0.0612], ["Al", 0.7636, 0.4167, 0.4938], ["Al", 0.9908, 0.9925, 0.1196], ["O", 0.7665, 0.6495, 0.3656], ["Al", 0.3471, 0.4522, 0.1458], ["Al", 0.8289, 0.0624, 0.4302], ["Hf", 0.3993, 0.7207, 0.2919], ["O", 0.5993, 0.9329, 0.7581], ["O", 0.0344, 0.6838, 0.4135], ["O", 0.2134, 0.7162, 0.2616], ["O", 0.3682, 0.3042, 0.3545], ["Al", 0.7643, 0.8062, 0.3271], ["O", 0.465, 0.223, 0.989], ["O", 0.4528, 0.0359, 0.4073], ["Al", 0.1118, 0.7604, 0.1463], ["Al", 0.3316, 0.9756, 0.5021], ["O", 0.9898, 0.3619, 0.7072], ["O", 0.7028, 0.0268, 0.3199], ["O", 0.446, 0.7912, 0.8817], ["O", 0.4959, 0.9895, 0.0092], ["Al", 0.2716, 0.5089, 0.6414], ["Al", 0.3385, 0.6881, 0.9584], ["O", 0.3089, 0.5302, 0.9971], ["Al", 0.574, 0.949, 0.361], ["Al", 0.4234, 0.1652, 0.3081], ["O", 0.1964, 0.774, 0.9982], ["O", 0.8385, 0.2085, 0.3452], ["O", 0.169, 0.4756, 0.7853], ["O", 0.095, 0.1593, 0.6537], ["Hf", 0.8545, 0.2474, 0.7671], ["O", 0.9797, 0.0585, 0.4967], ["Hf", 0.0433, 0.8648, 0.4218], ["O", 0.4846, 0.39, 0.7386], ["Al", 0.5341, 0.5276, 0.6725], ["Al", 0.0872, 0.8396, 0.8933], ["O", 0.6864, 0.7884, 0.9353], ["O", 0.5328, 0.621, 0.3609], ["O", 0.0536, 0.8903, 0.2257], ["O", 0.8655, 0.0518, 0.7326], ["O", 0.499, 0.4184, 0.1752], ["Al", 0.1792, 0.5767, 0.3512], ["O", 0.6681, 0.2058, 0.7771], ["Al", 0.5734, 0.2967, 0.0933], ["Al", 0.6325, 0.6702, 0.481], ["O", 0.2409, 0.3408, 0.1017], ["Al", 0.5292, 0.2752, 0.8413], ["O", 0.9317, 0.599, 0.6418], ["Al", 0.134, 0.1139, 0.9144], ["O", 0.4183, 0.5132, 0.5491], ["O", 0.5999, 0.3788, 0.9503], ["O", 0.8622, 0.0791, 0.1372], ["O", 0.8703, 0.8986, 0.3929], ["Al", 0.1995, 0.4119, 0.9484], ["O", 0.1849, 0.9744, 0.4402], ["O", 0.2671, 0.3439, 0.6305], ["Al", 0.3828, 0.1014, 0.0477], ["O", 0.3154, 0.6497, 0.7139], ["O", 0.7089, 0.0597, 0.5561], ["O", 0.7734, 0.2932, 0.5928], ["O", 0.9865, 0.6617, 0.1293], ["Hf", 0.7013, 0.5173, 0.9362], ["O", 0.6066, 0.6003, 0.8066], ["O", 0.1077, 0.0929, 0.0786], ["Al", 0.6229, 0.7646, 0.7774], ["O", 0.87, 0.4487, 0.216], ["O", 0.713, 0.5938, 0.1065], ["Al", 0.0119, 0.0193, 0.6712], ["O", 0.8516, 0.6235, 0.9016], ["O", 0.2958, 0.1337, 0.5343], ["O", 0.0923, 0.4736, 0.2741], ["Al", 0.9283, 0.7508, 0.691], ["O", 0.9533, 0.1888, 0.9145], ["Hf", 0.4847, 0.4298, 0.3892], ["Al", 0.6447, 0.202, 0.6098], ["O", 0.6733, 0.4177, 0.3557], ["O", 0.0525, 0.4736, 0.9882]]}, "run_times": ["r²SCAN and HSE06 on the channel's crystal in our DFT code (8 atoms): 26 s on 16 vCPUs (Intel Xeon).", "melt and quench of the insulator on the channel with PET-MAD, 10 runs (234 atoms): 643 to 3,903 s each on 16 vCPUs (AMD EPYC, Intel Xeon).", "r²SCAN relaxation of the stack in our DFT code, 10 runs (234 atoms): 98 to 256 s each on 16 vCPUs (AMD EPYC, Intel Xeon).", "melt, quench and vibrations of the glass with PET-MAD, on its energy's gradient, 6 runs (117 atoms): 4,605 to 6,360 s each on 4 vCPUs (AMD EPYC).", "r²SCAN relaxation of the glass in our DFT code, 6 runs (117 atoms): 74 to 332 s each on 16 vCPUs (AMD EPYC).", "levels of the glass in our DFT code, once with HSE06 and twice with dielectric-dependent PBE0, 6 runs (117 atoms): 200 to 386 s each on 16 vCPUs (AMD EPYC)."]}